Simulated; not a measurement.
{"formula": "Cs2Na(CO3)2", "space_group": "R-3m", "property": "optical response and colour of a metal", "method": {"name": "r²SCAN", "program": "dft", "known_error": "In our tests on 21 metals, its reflectance near 633 nm missed the measured one by 4 percentage points in the median, but by 19 to 28 in copper, TiN and AuAl₂, and in an earlier test by 38 in VN."}, "notes": ["The spectrum is that of independent particles, without local fields or spin–orbit coupling. The free electrons' damping isn't calculated, but taken as 0.1 eV. The transitions between bands are smeared by 0.1 eV, and their lifetimes, which would smooth peaks and dips, are left out.", "A reflectance is a flat surface's at normal incidence, and the colour is that of its mirror reflection in daylight. They and ε are means over polarisations. The film is free-standing and has that mean ε, and the sunlight is AM1.5G. The sphere is far smaller than the wavelength, and a value for a range is a mean over photon energy. The dip is the lowest clear local minimum from 390 to 750 nm, and its place is only rough.", "These are the figures of the magnetic order that is given, and can change much with that order. The plasma energy and colour can be far off if the moments are false.", "The lowest plasmon is taken as the first energy at which ε₁ rises through zero with an ε₂ under 2, or under 5 if that zero is sharp. The strongest peak of energy loss can lie far higher.", "The remaining notes are on the crystal's structure and ground state.", "r²SCAN can give a metal moments that are too large, or that the real one lacks, and can choose the wrong order."], "caution": "The crystal's structure or ground state is in some doubt; see the notes after the results.", "structure": {"cell": {"a": 5.857, "c": 18.214}, "sites": [["Cs", "6c", 0, 0, 0.218], ["Na", "3a", 0, 0, 0], ["C", "6c", 0, 0, 0.4042], ["O", "18h", 0.1263, 0.8737, 0.5959]], "relaxed_in": "r²SCAN", "starting_structure": "a calculated one from the Alexandria database"}, "values": {"unscreened_plasma_energy_of_free_electrons_eV": 0.49, "least_unscreened_plasma_energy_over_polarisations_eV": 0.18, "polarisation_of_plasmon_and_onset": "across c", "lowest_plasmon_eV": 0.37, "interband_onset_eV": 1.29, "width_of_clear_window_above_plasmon_eV": 0.92, "reflectance_percent": {"450 nm": 5, "550 nm": 2, "633 nm": 6, "650 nm": 8}, "permittivity_at_633_nm": {"ε1": 1.2, "ε2": 0.83}, "dip_in_reflectance": {"wavelength_nm": 580, "reflectance_percent": 2}, "interband_ε2": {"0.5 eV": 0.0, "0.75 eV": 0.0, "1 eV": 0.0, "1.25 eV": 0.25, "1.5 eV": 3.6, "2 eV": 0.6, "3 eV": 0.0, "5 eV": 0.0}, "colour_CIELAB": {"L*": 20, "a*": 10, "b*": -9, "C*": 13}, "sunlight_absorbed_by_an_opaque_piece_percent": 92, "daylight_through_a_10_nm_film_percent": 98, "width_of_hyperbolic_range_eV": 0.0, "absorption_of_a_small_sphere_in_water_um2_per_um3": {"400 to 700 nm": 2.1, "700 to 1350 nm": 4.7}, "mean_interband_ε2_from_800_to_2500_nm": 0.75}, "ground_state": {"method": "r²SCAN", "program": "dft", "energy_above_hull_meV_per_atom": 30, "magnetic_order": "ferromagnetic", "kind_of_order_is_decided_in_this_method": false}, "notes_on_the_results": {"notes": ["The free electrons' plasma energy is 0.49 eV (0.6 across c and 0.2 along c). The plasmon is given for light polarised across c, where the crystal conducts best. With the transitions between bands, the lowest plasmon lies at 0.37 eV, where that polarisation's ε₁ rises through zero and ε₂, with the free electrons' part, is 0.65. By axis, the lowest plasmons are: 0.37 eV across c and 0.36 eV along c.", "Up to 8 eV, the mean ε₂ of the transitions between bands has local peaks of 3.9 at 1.5 eV and 0.89 at 6.0 eV. For light polarised across c, the ε₂ of the transitions between bands first reaches 1 at 1.29 eV. It stays under 1 from the plasmon up to 1.29 eV, which is a clear window of 0.92 eV.", "At 633 nm, depending on the polarisation, it reflects 8% across c and 4% along c, a contrast of 4 points.", "Between 0.5 and 5 eV, a small sphere of it in water absorbs with its most prominent peak at 1.56 eV, where its cross-section for each volume is 12 μm² per μm³ and ε is 1.3 + 3.8i for the polarisation that absorbs most. The sphere's plasmon needs ε₁ near −3.5 and a small ε₂.", "The remaining notes are on the crystal's structure and ground state.", "The magnetic order is undecided, since a rougher run with opposed spins, which are slight within the atomic spheres, ended near or below parallel spins and wasn't followed up.", "The ground state's Fermi level lies less than 0.1 eV above a gap of about 0.5 eV, with 1 electron between them for every 11 atoms, and about 0.2 eV below a gap of about 5.2 eV, with 1 hole between them for every 11 atoms. The crystal's carriers and moments are those of holes in its anions' p bands. A functional without exact exchange spreads such holes too far, and so can a hybrid on the same symmetric structure. A real crystal would probably trap them, on single anions or in bonds between two, and not be a magnetic metal."]}, "run_times": {"this_property": ["r²SCAN single point with independent-particle optics (11 atoms, 675 k-points, 91 bands, k·p interpolation between the k-points, spin-polarised): 51 s on 16 vCPUs (Intel Xeon)."]}}